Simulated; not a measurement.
{"formula": "La3Fe2Ge7", "space_group": "Cmmm", "property": "electric field gradients and quadrupole couplings", "method": {"name": "r²SCAN", "program": "dft", "known_error": "In our tests on 74 crystals, none a known magnet or with a U, 83 quadrupole couplings lay typically 10% from the measured ones, but small ones can be far off, and in four salts with nearly degenerate d orbitals Fe's Mössbauer splittings were mostly 1.6 to 3 times too large."}, "notes": ["The gradients are for atoms at rest. Vzz is the tensor's principal value of largest size. A coupling is the size of eQVzz/h, for the isotope's tabulated quadrupole moment Q (Stone, IAEA, INDC(NDS)-0833, 2021). A site's number counts its element's sites in the structure's order.", "The gradients are those of the magnetic state, whose order, uneven filling of the orbitals or slight distortion can give a site a gradient or an asymmetry that the structure's symmetry forbids. Where it makes a site's atoms differ, the largest is given. An NQR line leaves out the hyperfine field of that order, which would split it.", "The remaining notes are on the crystal's structure and ground state.", "r²SCAN puts the magnetic metals Cr, Fe and Co too low in energy beside many of their compounds, so one that has been made can seem unstable, most of all where that element is among its competing phases.", "A non-collinear magnetic order, of which none was calculated, may be lower.", "r²SCAN can give a metal moments that are too large, or that the real one lacks, and can choose the wrong order."], "caution": "Some of these results are doubtful; see the notes after them.", "structure": {"cell": {"a": 4.342, "b": 25.861, "c": 4.418}, "sites": [["La", "2a", 0, 0, 0], ["La", "4j", 0, 0.3162, 0.5], ["Fe", "4i", 0, 0.1273, 0], ["Ge", "2c", 0.5, 0, 0.5], ["Ge", "4i", 0, 0.2202, 0], ["Ge", "4i", 0, 0.4112, 0], ["Ge", "4j", 0, 0.0893, 0.5]], "relaxed_in": "r²SCAN", "starting_structure": "a calculated one from the Alexandria database"}, "values": {"sites": {"La1": {"Vzz_1e21_V_per_m2": -3.42, "asymmetry": 0.89, "Vzz_axis": "along b (towards a neighbouring Fe)", "isotope": "139La", "quadrupole_coupling_size_MHz": 17.0, "highest_NQR_line_MHz": 3.34}, "La2": {"Vzz_1e21_V_per_m2": 2.59, "asymmetry": 0.57, "Vzz_axis": "along b", "isotope": "139La", "quadrupole_coupling_size_MHz": 12.9, "highest_NQR_line_MHz": 2.67}, "Fe": {"Vzz_1e21_V_per_m2": 3.5, "asymmetry": 0.82}, "Ge1": {"Vzz_1e21_V_per_m2": 15.2, "asymmetry": 0.28, "isotope": "73Ge", "quadrupole_coupling_size_MHz": 72.2, "highest_NQR_line_MHz": 12.0}, "Ge2": {"Vzz_1e21_V_per_m2": 11.2, "asymmetry": 0.29, "isotope": "73Ge", "quadrupole_coupling_size_MHz": 53.0, "highest_NQR_line_MHz": 8.77}, "Ge3": {"Vzz_1e21_V_per_m2": 18.5, "asymmetry": 0.12, "isotope": "73Ge", "quadrupole_coupling_size_MHz": 87.6, "highest_NQR_line_MHz": 14.6}, "Ge4": {"Vzz_1e21_V_per_m2": 14.9, "asymmetry": 0.2, "isotope": "73Ge", "quadrupole_coupling_size_MHz": 70.8, "highest_NQR_line_MHz": 11.8}}}, "ground_state": {"method": "r²SCAN", "program": "dft", "energy_above_hull_meV_per_atom": 62, "magnetic_order": "antiferromagnetic"}, "notes_on_the_results": {"notes": ["At Fe, Ge1, Ge2, Ge3 and Ge4, a coarser mesh of k-points may change the gradient by up to a quarter, or by 0.04 × 10²¹ V/m² where it is small.", "Where the asymmetry is near 1, Vzz's sign and axis say little."]}, "run_times": {"this_property": ["r²SCAN single point with electric field gradients, 2 runs (24 atoms, spin-polarised): 61 s (180 k-points) and 2.0 min (384 k-points) on 16 vCPUs (AMD EPYC)."]}}